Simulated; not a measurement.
{"material": "amorphous Si₀.₉B₀.₁O₁.₉₅ on 4H-SiC", "family": "amorphous insulators on GaN and silicon carbide", "design": {"channel": "4H-SiC", "host": "Si", "guest": "B", "share": 0.1, "nitrogen": 0}, "what": "one cell of amorphous Si₀.₉B₀.₁O₁.₉₅", "formula": "B4O78Si36", "method": "Quenched from the melt with the learned potential PET-MAD, which also gave the vibrations, and relaxed with its cell in r²SCAN (our DFT code). The gap with vibrations is from one snapshot, so its difference from the gap at rest is noisy. A gap is at Γ. It passes over one filled level for every 20 anions, and up to as many empty ones that are spread over fewer than ten atoms. The optical permittivity is from r²SCAN in VASP.", "check_against_measurements": {"summary": "Barriers for holes were compared with 18 photoemission values from three groups, mostly of simple oxides on GaN. A change of insulator within one group's values was 0.63 eV off, against 1.03 eV for predicting no change, but among the metal oxides alone it was hardly better than predicting no change. Barriers for electrons failed the same check (1.6 eV off, no better than no change), and oxynitrides, the interface's own dipole and the other properties are unchecked.", "properties": {"barrier for holes": {"bar": "missed, with an error in a change of 0.63 eV, where 0.5 was allowed and predicting no change gives 1.03", "least_change_taken_as_resolved": "0.65 eV"}}, "failed": {"barrier for electrons": "an error in a change of 1.63 eV, against a bar of 0.50 and 1.60 for predicting no change"}}, "known_limit": "Against 12 measured cases on GaN and SiC, ten of this method's conduction edges were within about 0.8 eV, as often high as low. MgO's was about 3 eV too low, and that of an oxide of Al and Ti 1.5 eV too high. So a change in the barrier for electrons between insulators was no better than predicting none.", "caveats": ["By our own rule, a cell is partly crystallised if its cations' strongest Bragg peak is over half a perfect crystal's. Glassy ones have 0.15 to 0.4 of it, and some lie between.", "The hybrid's gaps of these glasses can miss those of real films by about 2 eV either way. Silica's is 9.9 eV against a measured 8.9 (Afanas'ev and Stesmans, 2000), and MgO's barriers on GaN are 2.3 eV for holes and 0.1 for electrons, against a measured 1.2 and 2.8 (Supardan and colleagues, 2019)."], "quench_ps": 13.8, "partly_crystallised": false, "density_g_cm3": 2.231, "optical_permittivity_zz": 2.153, "gap_ev": {"r2scan": 6.315, "hse06": 7.45, "dielectric_dependent_pbe0": 10.461, "dielectric_dependent_pbe0_with_vibrations": 10.201}, "cations": {"B": {"anions_around": 3.0, "median_bond_angstrom": 1.37}, "Si": {"anions_around": 4.0, "median_bond_angstrom": 1.62}}, "largest_force_left_ev_angstrom": 0.036, "structure_from_learned_potential": {"lattice_angstrom": [[11.823, 0.0, 0.0], [0.0, 11.823, 0.0], [0.0, 0.0, 11.823]], "sites_fractional": [["O", 0.4211, 0.8607, 0.2425], ["O", 0.0494, 0.5373, 0.3496], ["O", 0.8458, 0.501, 0.2234], ["O", 0.4914, 0.6912, 0.67], ["Si", 0.3835, 0.9343, 0.6961], ["Si", 0.154, 0.9138, 0.4295], ["Si", 0.94, 0.4597, 0.3162], ["Si", 0.6107, 0.5248, 0.9827], ["O", 0.3671, 0.3838, 0.1856], ["O", 0.1941, 0.0256, 0.8017], ["O", 0.9815, 0.3329, 0.002], ["Si", 0.595, 0.146, 0.7194], ["O", 0.3949, 0.1734, 0.4655], ["O", 0.7612, 0.6506, 0.7192], ["Si", 0.7888, 0.3422, 0.4784], ["Si", 0.8763, 0.2557, 0.9565], ["Si", 0.5371, 0.7782, 0.5735], ["O", 0.2806, 0.6006, 0.0169], ["O", 0.3409, 0.0549, 0.6421], ["Si", 0.2352, 0.1508, 0.8473], ["O", 0.2022, 0.0373, 0.4652], ["Si", 0.1524, 0.6174, 0.063], ["O", 0.3559, 0.1565, 0.917], ["Si", 0.4449, 0.5649, 0.647], ["O", 0.2023, 0.3297, 0.0668], ["O", 0.3077, 0.5697, 0.6405], ["Si", 0.1632, 0.8659, 0.0393], ["O", 0.7215, 0.5432, 0.9063], ["O", 0.3984, 0.7804, 0.0648], ["O", 0.0125, 0.1332, 0.3401], ["O", 0.87, 0.2909, 0.8251], ["O", 0.7748, 0.8713, 0.7528], ["O", 0.5928, 0.0585, 0.8232], ["Si", 0.0685, 0.2298, 0.2645], ["O", 0.2066, 0.2297, 0.5641], ["O", 0.0493, 0.9236, 0.3385], ["O", 0.1409, 0.5499, 0.8037], ["O", 0.6539, 0.3736, 0.4826], ["O", 0.0539, 0.5809, 0.9772], ["Si", 0.0928, 0.2583, 0.029], ["Si", 0.6699, 0.2445, 0.1222], ["Si", 0.5738, 0.4725, 0.4298], ["O", 0.5486, 0.2149, 0.0635], ["Si", 0.1807, 0.8874, 0.7908], ["O", 0.6552, 0.5386, 0.1105], ["O", 0.4176, 0.5962, 0.1934], ["O", 0.8437, 0.3249, 0.6022], ["O", 0.6748, 0.7835, 0.5666], ["Si", 0.4023, 0.6441, 0.0638], ["O", 0.5206, 0.2553, 0.76], ["Si", 0.176, 0.5413, 0.6708], ["Si", 0.561, 0.3816, 0.7952], ["Si", 0.4355, 0.1406, 0.0317], ["O", 0.8334, 0.936, 0.9726], ["O", 0.9937, 0.3423, 0.2721], ["O", 0.236, 0.2562, 0.758], ["O", 0.9191, 0.9993, 0.171], ["O", 0.8661, 0.4426, 0.429], ["Si", 0.2814, 0.2815, 0.1695], ["B", 0.361, 0.8558, 0.144], ["O", 0.4598, 0.4416, 0.3626], ["Si", 0.8131, 0.6185, 0.842], ["O", 0.0637, 0.179, 0.1372], ["Si", 0.7636, 0.8546, 0.8903], ["O", 0.4218, 0.9311, 0.8276], ["O", 0.4756, 0.7644, 0.4489], ["O", 0.0646, 0.8283, 0.7447], ["O", 0.6682, 0.3508, 0.2102], ["O", 0.2533, 0.5225, 0.3327], ["Si", 0.9522, 0.0149, 0.3023], ["O", 0.1294, 0.1791, 0.9271], ["O", 0.2667, 0.844, 0.3919], ["O", 0.7266, 0.1762, 0.7075], ["Si", 0.403, 0.8596, 0.3776], ["Si", 0.5075, 0.093, 0.4695], ["O", 0.9042, 0.7681, 0.5994], ["O", 0.4761, 0.4741, 0.743], ["B", 0.0439, 0.5638, 0.8646], ["O", 0.0942, 0.6374, 0.6126], ["O", 0.9367, 0.5627, 0.8187], ["O", 0.6874, 0.3933, 0.7425], ["O", 0.4916, 0.8955, 0.6252], ["O", 0.1281, 0.7478, 0.0993], ["Si", 0.9332, 0.0041, 0.0357], ["Si", 0.7794, 0.7713, 0.6564], ["Si", 0.0401, 0.7649, 0.6225], ["B", 0.1474, 0.5355, 0.287], ["Si", 0.7385, 0.1262, 0.3369], ["Si", 0.5334, 0.9621, 0.8996], ["O", 0.721, 0.143, 0.2005], ["O", 0.275, 0.8505, 0.6964], ["O", 0.1614, 0.4077, 0.6387], ["O", 0.3485, 0.1666, 0.1352], ["Si", 0.2851, 0.1223, 0.5335], ["O", 0.4874, 0.0132, 0.0194], ["O", 0.4527, 0.976, 0.426], ["Si", 0.7087, 0.4826, 0.2214], ["O", 0.6541, 0.5358, 0.3366], ["O", 0.7985, 0.2327, 0.3983], ["O", 0.0584, 0.9505, 0.0164], ["O", 0.758, 0.2764, 0.0212], ["O", 0.2028, 0.2588, 0.2815], ["B", 0.201, 0.2998, 0.6557], ["O", 0.558, 0.1021, 0.5964], ["O", 0.6117, 0.1156, 0.3858], ["O", 0.8253, 0.0202, 0.3597], ["O", 0.8195, 0.7325, 0.9175], ["Si", 0.7839, 0.2986, 0.7208], ["O", 0.6285, 0.8656, 0.9203], ["O", 0.5034, 0.6102, 0.9785], ["Si", 0.3735, 0.4904, 0.2699], ["O", 0.0979, 0.8454, 0.5309], ["O", 0.5214, 0.5382, 0.5362], ["O", 0.208, 0.8348, 0.9135], ["O", 0.9147, 0.1265, 0.9773], ["O", 0.2637, 0.917, 0.1213], ["O", 0.1348, 0.54, 0.173], ["O", 0.5629, 0.4055, 0.9311]]}, "structure_after_r2scan": {"lattice_angstrom": [[11.458, 0.396, -0.284], [0.396, 12.41, -0.078], [-0.284, -0.078, 12.07]], "sites_fractional": [["O", 0.4341, 0.8498, 0.2515], ["O", 0.0477, 0.5207, 0.3427], ["O", 0.8396, 0.4797, 0.233], ["O", 0.4917, 0.6946, 0.6671], ["Si", 0.3853, 0.949, 0.7004], ["Si", 0.1498, 0.9196, 0.4446], ["Si", 0.9432, 0.4413, 0.3225], ["Si", 0.6125, 0.5225, 0.9712], ["O", 0.3787, 0.3464, 0.2009], ["O", 0.1739, 0.0412, 0.7979], ["O", 0.9617, 0.3228, 0.0167], ["Si", 0.5971, 0.1514, 0.7125], ["O", 0.3733, 0.1481, 0.4625], ["O", 0.7711, 0.6583, 0.7135], ["Si", 0.8001, 0.3391, 0.4839], ["Si", 0.8653, 0.2447, 0.9614], ["Si", 0.5328, 0.782, 0.5797], ["O", 0.2699, 0.5942, 0.0282], ["O", 0.3406, 0.0697, 0.6565], ["Si", 0.2175, 0.1585, 0.8446], ["O", 0.1776, 0.0363, 0.5012], ["Si", 0.14, 0.634, 0.0631], ["O", 0.3477, 0.1588, 0.9083], ["Si", 0.4505, 0.5737, 0.6402], ["O", 0.1903, 0.3253, 0.0905], ["O", 0.309, 0.5728, 0.646], ["Si", 0.1742, 0.8736, 0.029], ["O", 0.708, 0.5594, 0.8891], ["O", 0.404, 0.7472, 0.0922], ["O", 0.0114, 0.1288, 0.3347], ["O", 0.8747, 0.2668, 0.8306], ["O", 0.7871, 0.8661, 0.7549], ["O", 0.5966, 0.07, 0.8155], ["Si", 0.0725, 0.2156, 0.2657], ["O", 0.2011, 0.2382, 0.5676], ["O", 0.0382, 0.9287, 0.3553], ["O", 0.1447, 0.5456, 0.8098], ["O", 0.6674, 0.3924, 0.4928], ["O", 0.0491, 0.5795, 0.9783], ["Si", 0.0853, 0.2562, 0.0407], ["Si", 0.6537, 0.2532, 0.1162], ["Si", 0.5758, 0.4784, 0.4293], ["O", 0.5302, 0.2288, 0.0524], ["Si", 0.1771, 0.9083, 0.7856], ["O", 0.6677, 0.5332, 0.0965], ["O", 0.428, 0.5505, 0.185], ["O", 0.8593, 0.3048, 0.6045], ["O", 0.6729, 0.7878, 0.5709], ["Si", 0.4001, 0.6199, 0.0714], ["O", 0.5268, 0.2654, 0.7484], ["Si", 0.1787, 0.5428, 0.6794], ["Si", 0.5733, 0.3834, 0.7838], ["Si", 0.4308, 0.144, 0.0226], ["O", 0.8628, 0.9221, 0.9679], ["O", 0.0012, 0.3296, 0.2759], ["O", 0.2074, 0.2605, 0.7603], ["O", 0.919, 0.9976, 0.1713], ["O", 0.8854, 0.425, 0.4393], ["Si", 0.2829, 0.261, 0.1795], ["B", 0.3713, 0.8342, 0.1553], ["O", 0.4625, 0.4296, 0.3701], ["Si", 0.8115, 0.6198, 0.8376], ["O", 0.0645, 0.1719, 0.1385], ["Si", 0.7813, 0.8515, 0.889], ["O", 0.4309, 0.944, 0.8282], ["O", 0.4693, 0.7694, 0.457], ["O", 0.0656, 0.8443, 0.7361], ["O", 0.6478, 0.3591, 0.197], ["O", 0.2495, 0.4984, 0.3067], ["Si", 0.9452, 0.0198, 0.3021], ["O", 0.1213, 0.1904, 0.933], ["O", 0.2721, 0.8788, 0.3915], ["O", 0.7318, 0.1729, 0.697], ["Si", 0.4129, 0.8686, 0.3808], ["Si", 0.505, 0.09, 0.4672], ["O", 0.9067, 0.7749, 0.5937], ["O", 0.4958, 0.4817, 0.7274], ["B", 0.0446, 0.5572, 0.8677], ["O", 0.0935, 0.6434, 0.6281], ["O", 0.934, 0.549, 0.8204], ["O", 0.7036, 0.3838, 0.7384], ["O", 0.4876, 0.8984, 0.6278], ["O", 0.1196, 0.7636, 0.0638], ["Si", 0.9393, 0.0044, 0.0401], ["Si", 0.7857, 0.7738, 0.6567], ["Si", 0.0468, 0.7705, 0.622], ["B", 0.1387, 0.5387, 0.2775], ["Si", 0.7252, 0.1423, 0.3355], ["Si", 0.5478, 0.9795, 0.8937], ["O", 0.7032, 0.1587, 0.2018], ["O", 0.2742, 0.8763, 0.6951], ["O", 0.1677, 0.4162, 0.6408], ["O", 0.3435, 0.1526, 0.1249], ["Si", 0.2707, 0.1226, 0.5454], ["O", 0.505, 0.0287, 0.0113], ["O", 0.4849, 0.9702, 0.421], ["Si", 0.699, 0.4776, 0.2151], ["O", 0.6438, 0.5307, 0.3281], ["O", 0.7906, 0.2406, 0.396], ["O", 0.0759, 0.9717, 0.0243], ["O", 0.7428, 0.2712, 0.0185], ["O", 0.2121, 0.2307, 0.2878], ["B", 0.1916, 0.3068, 0.6575], ["O", 0.5552, 0.1022, 0.5943], ["O", 0.5988, 0.1365, 0.3881], ["O", 0.8158, 0.0358, 0.3535], ["O", 0.8254, 0.7272, 0.9144], ["Si", 0.7963, 0.283, 0.7177], ["O", 0.6455, 0.8822, 0.9174], ["O", 0.4895, 0.5934, 0.9746], ["Si", 0.378, 0.4609, 0.2644], ["O", 0.1128, 0.8287, 0.5272], ["O", 0.5162, 0.5527, 0.5246], ["O", 0.2189, 0.8583, 0.9047], ["O", 0.9, 0.1193, 0.9855], ["O", 0.2782, 0.9019, 0.1197], ["O", 0.1141, 0.5985, 0.1859], ["O", 0.5768, 0.4069, 0.9171]]}, "run_times": ["r²SCAN and HSE06 on the channel's crystal in our DFT code (8 atoms): 8 s on 16 vCPUs (Intel Xeon).", "melt, quench and vibrations of the glass with PET-MAD, 6 runs (118 atoms): 2,269 to 2,342 s each on 4 vCPUs (AMD EPYC).", "r²SCAN relaxation of the glass in our DFT code, 6 runs (118 atoms): 123 to 298 s each on 16 vCPUs (AMD EPYC).", "levels of the glass in our DFT code, once with HSE06 and twice with dielectric-dependent PBE0, 6 runs (118 atoms): 240 to 403 s each on 16 vCPUs (AMD EPYC, Intel Xeon).", "melt and quench of the insulator on the channel with PET-MAD, 10 runs (289 atoms): 617 to 1,754 s each on 16 vCPUs (AMD EPYC, Intel Xeon).", "r²SCAN relaxation of the stack in our DFT code, 10 runs (385 atoms): 186 to 475 s each on 16 vCPUs (Intel Xeon)."]}